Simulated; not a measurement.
{"formula": "BiMn2PtO8", "space_group": "Cmmm", "property": "plasma frequency and Fermi velocity", "method": {"name": "r²SCAN+U (U = 1.7 eV on Mn)", "program": "The DFT code and BoltzTraP2 26.3.1", "known_error": "In our tests on 28 metals, its plasma frequencies missed the measured ones by 13% in the median and were mostly too high, most of all in the magnets Fe and FeSn, at 1.7 and 2.6 times the measured."}, "notes": ["BoltzTraP2 interpolated the bands from 1688 irreducible k-points. The sums over the Fermi surface are at 300 K, without spin–orbit coupling. The plasma frequency is Drude's, unscreened. All electrons are taken to have one mean free path λ, which isn't calculated. Correlations that make electrons heavier are left out.", "These figures depend on the U, and this method can leave a real Mott insulator metallic.", "These are the figures of the magnetic order that is given, and can change much with that order.", "The remaining notes are on the crystal's structure and ground state.", "r²SCAN+U can choose the wrong magnetic order, or give one to a crystal that really has none."], "caution": "The crystal's structure or ground state is in some doubt; see the notes after the results.", "values": {"plasma_frequency_eV": 2.02, "rms_fermi_velocity_1e5_m_per_s": 4.34, "resistivity_times_mean_free_path_1e-16_ohm_m2": 54.6, "lowest_plasma_frequency_eV": 1.52, "highest_plasma_frequency_eV": 2.3, "resistivity_times_mean_free_path_along_best_axis_1e-16_ohm_m2": 39.7, "resistivity_times_mean_free_path_along_worst_axis_1e-16_ohm_m2": 104, "spin_polarisation_of_current_percent": 100}, "structure": {"cell": {"a": 6.446, "b": 6.486, "c": 6.327}, "sites": [["Bi", "2a", 0, 0, 0], ["Mn", "4l", 0, 0.5, 0.2607], ["Pt", "2d", 0, 0, 0.5], ["O", "4i", 0, 0.3221, 0], ["O", "4j", 0, 0.3106, 0.5], ["O", "8o", 0.2035, 0, 0.2632]], "relaxed_in": "r²SCAN+U (U = 1.7 eV on Mn)", "starting_structure": "a calculated one from the Alexandria database"}, "ground_state": {"method": "r²SCAN+U", "program": "dft", "energy_above_hull_meV_per_atom": 93, "magnetic_order": "ferromagnetic"}, "notes_on_the_results": {"notes": ["The plasma frequency is 2.30 eV along c, 2.15 along b and 1.52 along a, with a root mean square of 2.02.", "The resistivity times λ is 39.7 × 10⁻¹⁶ Ω m² along c, 49.6 along b and 104 along a, with a harmonic mean of 54.6.", "The mean plasma frequency is 2.02 eV for the majority spin and 0.00 eV for the minority spin, which add in squares. In these sums the two spins have 0.09 and 0.00 states per eV and atom. With one relaxation time, the current's spin polarisation is 100%, in favour of the majority spin.", "The remaining notes are on the crystal's structure and ground state.", "The crystal comes out as a metal with its U, which suits insulators: a U favours moments, and an order of charges or orbitals that would open a gap can be missed."]}, "run_times": {"this_property": ["r²SCAN+U single point with band energies, 9 runs (12 atoms, 768 k-points, spin-polarised): from 21 s (bands at 93 k-points) to 37 s (bands at 563 k-points) on 16 vCPUs (AMD EPYC), summing to 4.5 min.", "BoltzTraP2, band interpolation and Boltzmann transport, 4 runs (12 atoms, 6 bands): from 3 s (93 irreducible k-points) to 13 s (1,688 irreducible k-points) on 4 vCPUs (Intel Xeon), summing to 23 s.", "Together these used 74 vCPU-minutes."]}}